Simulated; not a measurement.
{"material": "amorphous SiO₂/largely crystalline HfO₂ with an oxide layer of 50% Ba and 50% Bi", "family": "dipole layers between amorphous silica and largely crystalline hafnia", "design": {"dopant": "Ba", "codopant": "Bi", "share": 50}, "added_cations_1e14_per_cm2": {"Ba": 3.63, "Bi": 3.63}, "method": "Learned potentials made this structure. NEP89 quenched the two films, and PET-MAD relaxed them, and then, with every mass set to 25 u, melted the middle of the stack at 5000 K, held it at 3200 K for 4.5 ps, cooled it to 1400 K in 9 ps and then to 100 K, and relaxed it. r²SCAN at 500 eV (PAW, Γ point, dipole correction) then relaxed it for up to 12 steps, towards 0.12 eV/Å. Atoms tagged 0 stayed where the potentials put them, and those tagged 2 moved as one body. The undoped stacks' and crystalline oxides' values were calculated beforehand in the DFT code, with the same PAW files. A threshold shift is the vacuum step of a blank, which is the same stack with a layer of HfO₂, less this stack's.", "check_against_measurements": "This method missed its check: for six elements, differences between mean shifts were 0.32 V off, where 0.25 was allowed and predicting no change gives 0.44. That supports a large change's direction, and not its size. The other quantities are unchecked. No measured shift was compared for Ba. No measured shift was compared for Bi.", "limits": "There is no silicon channel, gate metal or fixed charge, and the layer was put at the interface by hand. The potentials have no explicit long-range electrostatics. PET-MAD's energies favour large dipoles more than r²SCAN's do, so it probably exaggerates differences between layers. The slab's free faces can set its gap. The melt's height is fixed by an assumed volume for each oxide, which the added thickness mostly repeats.", "note": "This is one small glass. Its step scatters from glass to glass by 0.6 to 1.2 V, depending on the layer, so only the mean of many is a prediction. A state's shares are as the DFT code divides it among the atoms, and another division would give other shares.", "zero_of_the_shifts": "The blank only adds HfO₂ to HfO₂, which should shift nothing, yet its vacuum step lies 0.26 ± 0.05 V from that of the stack with no layer, for an unknown cause. So the zero of these shifts is unsure by about that much, and those from the blank were mostly more negative than the measured ones.", "threshold_shift_of_all_cells_V": {"mean": -1.156, "standard_error": 0.077, "cells": 127, "mean_from_the_stack_with_no_layer": -0.893}, "r2SCAN": {"vacuum_step_hafnia_less_silica_eV": -1.259, "slab_gap_eV": 4.009, "highest_filled_state_shares": {"Si": 0.02, "O": 0.83, "Hf": 0.02, "Ba": 0.0, "Bi": 0.12}, "lowest_empty_state_shares": {"Si": 0.01, "O": 0.47, "Hf": 0.11, "Ba": 0.01, "Bi": 0.41}, "threshold_shift_V": 0.297, "largest_force_left_eV_per_angstrom": 0.555, "dopants": {"Ba": {"effective_coordination_number": 6.57, "oxygen_bond_angstrom": 2.81, "share_of_its_oxygens_on_Si": 0.57, "share_of_its_oxygens_on_Hf": 0.68}, "Bi": {"effective_coordination_number": 3.57, "oxygen_bond_angstrom": 2.185, "share_of_its_oxygens_on_Si": 0.69, "share_of_its_oxygens_on_Hf": 0.38}}, "Si_O_Si_bridges": 38, "oxygens_on_one_Si": 20, "O_O_bonds": 0}, "structure_from_the_learned_potentials": {"cell_angstrom": [10.5, 10.5, 30.0], "elements": "Si O Si O O Si Si O Si O O O O Si O Si O O O O Si O Si O O Si Si Si O O O O Si O O Si O O O Si O O O Si O Si O O O O O O O Si Si O O O O O O O Si Si Si O Si O O Si O O Hf Hf Hf Hf Hf O O O Hf Hf O Hf Hf O O O O O O Hf O O O O O O Hf Hf O Hf O O O O O O Hf O O O Hf O Hf O Hf Hf O O O O O Hf O Hf O O O O O Hf Hf O Hf Hf O O O O O O O O O Ba O O O Ba Bi Ba O O Bi Bi O O O Bi O Ba", "tags": "111100101001000000000101111000010101001010100010101100110001111111110011222122222111221121121212111112121112121222121121221212121221122121112122111111111111111111", "positions_angstrom": [[7.891, 5.145, 9.037], [8.679, 5.141, 12.771], [1.671, 2.897, 17.43], [6.75, 0.321, 13.673], [0.617, 8.298, 5.934], [5.634, 7.336, 8.615], [8.645, 3.84, 11.797], [6.863, 6.361, 9.064], [9.032, 9.673, 11.3], [8.092, 10.269, 8.011], [0.619, 5.64, 6.07], [4.815, 7.951, 9.895], [3.835, 1.949, 5.444], [0.667, 4.243, 6.9], [4.625, 6.351, 7.789], [8.202, 0.136, 6.416], [4.425, 3.103, 7.686], [7.179, 9.641, 5.604], [0.771, 4.534, 8.498], [8.822, 2.155, 8.645], [4.677, 1.736, 8.524], [7.912, 4.252, 10.393], [8.435, 2.931, 7.278], [2.46, 9.297, 9.824], [7.846, 2.674, 12.611], [1.726, 6.462, 12.058], [4.17, 1.137, 11.456], [1.352, 7.004, 6.53], [7.817, 1.752, 6.293], [5.42, 7.312, 5.443], [9.778, 3.491, 6.578], [10.415, 9.43, 10.484], [3.579, 0.453, 6.087], [0.751, 1.301, 13.787], [2.006, 3.444, 6.467], [3.619, 8.672, 10.747], [9.753, 10.49, 5.936], [1.272, 7.04, 8.164], [2.949, 7.587, 11.781], [5.799, 8.831, 6.009], [4.236, 9.995, 11.536], [2.869, 7.014, 5.982], [2.902, 1.707, 12.279], [7.788, 0.97, 9.059], [6.238, 1.427, 8.848], [0.658, 9.84, 6.432], [9.312, 5.968, 8.918], [2.009, 0.063, 5.877], [0.98, 6.129, 10.604], [0.725, 9.852, 8.041], [8.148, 0.355, 10.54], [0.641, 9.492, 15.084], [3.978, 0.544, 7.665], [3.627, 3.347, 6.29], [8.099, 5.687, 16.182], [1.124, 1.179, 9.88], [5.976, 8.555, 7.602], [4.214, 4.76, 5.691], [7.401, 4.099, 7.801], [7.955, 6.111, 17.727], [8.292, 8.244, 11.43], [3.94, 1.764, 9.957], [6.58, 1.845, 13.235], [0.428, 6.013, 9.112], [10.256, 0.131, 14.169], [10.174, 3.322, 11.654], [1.071, 10.106, 9.582], [5.982, 2.678, 14.508], [4.566, 9.791, 5.526], [4.319, 6.324, 6.186], [3.118, 2.792, 18.202], [2.345, 5.121, 12.694], [6.861, 4.533, 23.026], [9.448, 2.78, 24.124], [4.198, 9.782, 24.117], [3.637, 5.071, 17.701], [9.45, 9.78, 24.122], [8.301, 1.034, 24.55], [5.452, 6.281, 22.541], [2.73, 6.282, 22.737], [1.614, 4.533, 23.028], [5.327, 6.19, 20.442], [6.763, 8.774, 17.809], [4.782, 8.106, 17.327], [9.447, 6.279, 24.124], [5.492, 4.536, 24.5], [6.705, 0.765, 16.782], [4.112, 4.288, 20.012], [0.242, 8.035, 24.49], [9.873, 6.69, 19.546], [6.958, 7.361, 20.499], [1.614, 8.034, 23.02], [9.042, 1.248, 18.332], [8.3, 4.533, 24.552], [9.428, 8.726, 17.176], [0.241, 4.528, 24.498], [7.033, 6.334, 15.167], [5.726, 9.979, 19.799], [1.127, 6.374, 20.235], [2.386, 2.776, 20.151], [3.943, 1.461, 20.509], [6.863, 8.028, 23.022], [1.411, 8.298, 20.857], [2.727, 2.785, 22.74], [7.097, 1.402, 20.804], [9.18, 0.586, 15.324], [4.942, 9.176, 15.623], [0.203, 2.775, 22.542], [5.555, 2.745, 20.385], [7.982, 6.279, 22.73], [4.11, 7.728, 20.8], [5.449, 2.791, 22.541], [6.865, 1.033, 23.022], [2.727, 9.784, 22.729], [10.205, 0.272, 17.141], [5.49, 1.034, 24.489], [7.207, 0.381, 18.895], [3.975, 9.632, 20.331], [8.301, 8.026, 24.55], [3.585, 9.16, 18.427], [7.977, 2.785, 22.736], [3.051, 8.037, 24.547], [6.448, 2.458, 18.587], [4.198, 2.784, 24.127], [3.736, 6.593, 16.345], [1.612, 1.033, 23.023], [0.9, 9.949, 18.518], [3.051, 1.031, 24.548], [8.777, 9.554, 19.786], [0.2, 9.784, 22.536], [5.492, 8.033, 24.493], [8.156, 7.694, 18.934], [6.542, 2.829, 16.505], [3.05, 4.536, 24.557], [4.2, 6.284, 24.126], [0.217, 9.871, 20.329], [5.45, 9.779, 22.534], [5.101, 6.353, 18.466], [1.322, 1.042, 20.846], [8.107, 4.021, 16.174], [0.207, 6.278, 22.543], [1.469, 4.473, 20.933], [0.241, 1.028, 24.496], [7.974, 9.78, 22.74], [9.471, 10.016, 12.864], [4.748, 5.358, 14.295], [1.196, 1.614, 16.564], [1.922, 4.199, 16.494], [5.498, 1.84, 12.011], [9.08, 3.408, 20.098], [1.625, 2.917, 10.871], [0.277, 3.822, 14.387], [2.12, 6.107, 18.617], [6.641, 4.474, 20.89], [0.511, 7.608, 16.446], [7.06, 9.639, 15.43], [0.775, 3.026, 18.788], [0.566, 7.063, 13.03], [5.026, 4.047, 16.6], [8.922, 7.192, 13.22], [9.65, 6.133, 15.647], [3.042, 0.426, 14.732]]}, "structure_after_r2SCAN": {"cell_angstrom": [10.5, 10.5, 30.0], "elements": "Si O Si O O Si Si O Si O O O O Si O Si O O O O Si O Si O O Si Si Si O O O O Si O O Si O O O Si O O O Si O Si O O O O O O O Si Si O O O O O O O Si Si Si O Si O O Si O O Hf Hf Hf Hf Hf O O O Hf Hf O Hf Hf O O O O O O Hf O O O O O O Hf Hf O Hf O O O O O O Hf O O O Hf O Hf O Hf Hf O O O O O Hf O Hf O O O O O Hf Hf O Hf Hf O O O O O O O O O Ba O O O Ba Bi Ba O O Bi Bi O O O Bi O Ba", "tags": "111100101001000000000101111000010101001010100010101100110001111111110011222122222111221121121212111112121112121222121121221212121221122121112122111111111111111111", "positions_angstrom": [[7.892, 5.16, 9.011], [8.405, 5.444, 12.708], [1.56, 3.492, 17.088], [6.739, 0.618, 13.456], [0.617, 8.298, 5.934], [5.634, 7.336, 8.615], [8.582, 4.13, 11.749], [6.863, 6.361, 9.064], [9.022, 9.72, 11.248], [8.092, 10.269, 8.011], [0.619, 5.64, 6.07], [4.801, 7.875, 9.898], [3.835, 1.949, 5.444], [0.667, 4.243, 6.9], [4.625, 6.351, 7.789], [8.202, 0.136, 6.416], [4.425, 3.103, 7.686], [7.179, 9.641, 5.604], [0.771, 4.534, 8.498], [8.822, 2.155, 8.645], [4.677, 1.736, 8.524], [7.763, 4.309, 10.373], [8.435, 2.931, 7.278], [2.425, 9.258, 9.888], [7.928, 2.907, 12.595], [1.762, 6.532, 12.05], [4.336, 1.12, 11.376], [1.352, 7.004, 6.53], [7.817, 1.752, 6.293], [5.42, 7.312, 5.443], [9.778, 3.491, 6.578], [10.295, 9.231, 10.378], [3.579, 0.453, 6.087], [0.699, 1.806, 13.201], [2.006, 3.444, 6.467], [3.664, 8.69, 10.735], [9.753, 10.49, 5.936], [1.272, 7.04, 8.164], [3.024, 7.65, 11.852], [5.799, 8.831, 6.009], [4.476, 9.985, 11.346], [2.869, 7.014, 5.982], [3.19, 1.483, 12.433], [7.788, 0.97, 9.059], [6.238, 1.427, 8.848], [0.658, 9.84, 6.432], [9.328, 5.96, 8.983], [2.009, 0.063, 5.877], [1.071, 6.234, 10.59], [0.725, 9.852, 8.041], [8.16, 0.409, 10.534], [0.837, 10.236, 14.926], [3.978, 0.544, 7.665], [3.627, 3.347, 6.29], [8.098, 6.074, 16.104], [0.939, 1.009, 10.106], [5.976, 8.555, 7.602], [4.214, 4.76, 5.691], [7.401, 4.099, 7.801], [7.859, 6.448, 17.652], [8.14, 8.413, 11.547], [3.869, 1.741, 9.926], [6.571, 2.128, 13.005], [0.459, 6.0, 9.133], [10.36, 0.583, 13.872], [10.135, 3.832, 11.577], [1.004, 9.996, 9.61], [5.86, 2.988, 14.209], [4.566, 9.791, 5.526], [4.319, 6.324, 6.186], [3.004, 3.309, 17.825], [2.405, 5.228, 12.735], [6.714, 5.267, 22.632], [9.301, 3.514, 23.731], [4.051, 10.516, 23.724], [3.583, 5.57, 17.311], [9.304, 10.514, 23.728], [8.155, 1.767, 24.156], [5.305, 7.015, 22.148], [2.583, 7.016, 22.343], [1.467, 5.267, 22.635], [5.188, 6.898, 20.049], [6.807, 9.109, 17.382], [4.841, 8.543, 16.845], [9.3, 7.013, 23.73], [5.345, 5.27, 24.107], [6.634, 1.236, 16.507], [3.958, 4.937, 19.526], [0.095, 8.769, 24.097], [9.716, 7.076, 19.355], [6.806, 8.038, 20.106], [1.468, 8.767, 22.627], [9.086, 1.624, 17.955], [8.153, 5.267, 24.159], [9.75, 9.064, 17.055], [0.094, 5.262, 24.105], [7.138, 6.811, 15.04], [5.575, 10.569, 19.215], [1.036, 7.075, 19.87], [2.238, 3.432, 19.802], [3.832, 2.1, 20.056], [6.716, 8.762, 22.629], [1.202, 9.009, 20.457], [2.58, 3.519, 22.347], [6.912, 2.026, 20.44], [9.266, 1.123, 14.977], [5.135, 9.478, 15.132], [0.056, 3.509, 22.149], [5.422, 3.419, 20.006], [7.835, 7.013, 22.337], [3.889, 8.445, 20.164], [5.302, 3.525, 22.148], [6.718, 1.767, 22.629], [2.58, 10.517, 22.336], [10.344, 0.65, 16.776], [5.344, 1.768, 24.096], [7.195, 1.034, 18.622], [3.756, 10.33, 19.558], [8.154, 8.76, 24.156], [3.567, 9.811, 17.624], [7.83, 3.518, 22.342], [2.904, 8.77, 24.154], [6.417, 3.086, 18.244], [4.051, 3.518, 23.733], [3.674, 7.074, 15.931], [1.465, 1.766, 22.629], [1.086, 10.751, 18.314], [2.904, 1.765, 24.155], [8.672, 10.106, 19.485], [0.053, 10.518, 22.143], [5.345, 8.767, 24.1], [8.15, 8.247, 18.632], [6.419, 3.279, 16.166], [2.904, 5.27, 24.164], [4.053, 7.017, 23.733], [0.079, 10.641, 19.986], [5.303, 10.512, 22.14], [5.018, 6.86, 18.06], [1.189, 1.789, 20.511], [8.021, 4.416, 16.001], [0.06, 7.012, 22.15], [1.438, 5.212, 20.526], [0.094, 1.762, 24.103], [7.827, 10.514, 22.347], [9.625, 10.179, 12.72], [4.779, 5.874, 13.835], [1.083, 2.264, 16.167], [1.82, 4.839, 16.217], [5.647, 2.018, 11.681], [8.862, 4.399, 19.376], [1.479, 2.598, 11.338], [0.121, 4.262, 14.243], [1.825, 6.9, 18.062], [6.454, 5.179, 20.488], [0.779, 7.757, 16.255], [7.212, 10.07, 15.181], [0.67, 3.686, 18.433], [0.582, 7.081, 13.042], [4.906, 4.544, 16.231], [8.898, 7.408, 13.263], [9.7, 6.383, 15.725], [3.265, 0.879, 14.934]]}, "run_times": ["melt and quench of 2 cells with the learned potential PET-MAD, 64 runs (162 atoms): 2,281 to 5,493 s each on 4 vCPUs (AMD EPYC, Intel Xeon).", "r²SCAN relaxation, 128 runs (162 atoms): 98 to 1,058 s each on 16 vCPUs (AMD EPYC, Intel Xeon).", "HSE06 single point, 4 runs (162 atoms): 398 to 1,083 s each on 16 vCPUs (AMD EPYC, Intel Xeon)."]}